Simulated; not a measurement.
{"formula": "Nb12CuAl3", "space_group": "Pmmm", "property": "electric field gradients and quadrupole couplings", "method": {"name": "r²SCAN", "program": "dft", "known_error": "In our tests on 74 crystals, 83 quadrupole couplings of various elements lay typically 10% from the measured ones, and within 25% four times in five, though small ones can be far off."}, "notes": ["The gradients are for atoms at rest. Vzz is the tensor's principal value of largest size. A coupling is the size of eQVzz/h, for the isotope's tabulated quadrupole moment Q (Stone, IAEA, INDC(NDS)-0833, 2021). A site's number counts its element's sites in the structure's order."], "caution": "Some of these results are doubtful; see the notes after them.", "values": {"sites": {"Nb1": {"Vzz_1e21_V_per_m2": 11.1, "asymmetry": 0.17, "isotope": "93Nb", "quadrupole_coupling_size_MHz": 86.2, "highest_NQR_line_MHz": 14.3}, "Nb2": {"Vzz_1e21_V_per_m2": 15.6, "asymmetry": 0.17, "isotope": "93Nb", "quadrupole_coupling_size_MHz": 121, "highest_NQR_line_MHz": 20.1}, "Nb3": {"Vzz_1e21_V_per_m2": 17.2, "asymmetry": 0.15, "isotope": "93Nb", "quadrupole_coupling_size_MHz": 133, "highest_NQR_line_MHz": 22.1}, "Nb4": {"Vzz_1e21_V_per_m2": 11.5, "asymmetry": 0.04, "isotope": "93Nb", "quadrupole_coupling_size_MHz": 89.2, "highest_NQR_line_MHz": 14.9}, "Nb5": {"Vzz_1e21_V_per_m2": 14.1, "asymmetry": 0.09, "isotope": "93Nb", "quadrupole_coupling_size_MHz": 109, "highest_NQR_line_MHz": 18.2}, "Cu": {"Vzz_1e21_V_per_m2": -1.15, "asymmetry": 0.63, "Vzz_axis": "along a", "isotope": "63Cu", "quadrupole_coupling_size_MHz": 6.14, "highest_NQR_line_MHz": 3.27}, "Al1": {"Vzz_1e21_V_per_m2": 0.07, "asymmetry": 0.89, "isotope": "27Al", "quadrupole_coupling_size_MHz": 0.232, "highest_NQR_line_MHz": 0.062}, "Al2": {"Vzz_1e21_V_per_m2": -0.06, "asymmetry": 0.36, "isotope": "27Al", "quadrupole_coupling_size_MHz": 0.214, "highest_NQR_line_MHz": 0.063}}}, "structure": {"cell": {"a": 5.161, "b": 5.173, "c": 10.315}, "sites": [["Nb", "2m", 0, 0.2558, 0], ["Nb", "2n", 0, 0.2446, 0.5], ["Nb", "2s", 0.5, 0, 0.1207], ["Nb", "2s", 0.5, 0, 0.3713], ["Nb", "4x", 0.248, 0.5, 0.2466], ["Cu", "1f", 0.5, 0.5, 0], ["Al", "1h", 0.5, 0.5, 0.5], ["Al", "2q", 0, 0, 0.2509]], "relaxed_in": "r²SCAN", "starting_structure": "a calculated one from the Alexandria database"}, "ground_state": {"method": "r²SCAN", "program": "dft", "energy_above_hull_meV_per_atom": 49, "magnetic_order": "none"}, "notes_on_the_results": {"notes": ["By Löwdin's projections, Cu's d orbitals hold 9.57 electrons, and dxy + dx²−y² − (dxz + dyz)/2 − dz² is −0.01, with z along the axis of Vzz. These counts move charge from anions to cations, so they compare only between sites with like neighbours, and to about 0.03 electron. A positive imbalance makes Vzz more positive, but uneven p orbitals, which aren't counted, often outweigh it.", "At Nb1, Nb2, Nb3, Nb4, Nb5, Al1 and Al2, a coarser mesh of k-points may change the gradient by up to a quarter, or by 0.04 × 10²¹ V/m² where it is small.", "Where the asymmetry is near 1, Vzz's sign and axis say little."]}, "run_times": {"this_property": ["r²SCAN single point with electric field gradients, 2 runs (16 atoms): 15 s (320 k-points) and 22 s (648 k-points) on 16 vCPUs (AMD EPYC).", "r²SCAN single point (16 atoms, 320 k-points): 18 s on 16 vCPUs (AMD EPYC).", "Together these used 15 vCPU-minutes."]}}